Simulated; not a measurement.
{"formula": "Ba3CaU2O9", "space_group": "P-3m1", "property": "band gap", "method": {"name": "HSE06, without phonons or spin–orbit coupling", "program": "dft", "known_error": "We have no test on such magnets, and in our tests on four magnetic dioxides of actinides HSE06 missed the measured gap by 0.3 eV on average."}, "notes": ["Spin–orbit coupling, which is left out, splits a partly filled f shell, and may change this gap markedly.", "The remaining notes are on the crystal's structure and ground state.", "The ground state's moments on uranium are the spins alone, without the orbital moments that spin–orbit coupling brings. The real moments on uranium, and their order, may be quite different, or they may vanish.", "r²SCAN+U can choose the wrong magnetic order, or give one to a crystal that really has none."], "values": {"band_gap_eV": 3.83, "gap_type": "direct", "valence_top_at": "Γ", "conduction_bottom_at": "Γ", "least_direct_gap_eV": 3.83, "band_gap_with_spin_orbit_eV": null, "sizes_of_the_largest_moments_within_atomic_spheres_μB": {"U": 0.86}}, "structure": {"cell": {"a": 6.191, "c": 7.605}, "sites": [["Ba", "1a", 0, 0, 0], ["Ba", "2d", "1/3", "2/3", 0.3518], ["Ca", "1b", 0, 0, 0.5], ["U", "2d", "1/3", "2/3", 0.8315], ["O", "3e", 0.5, 0, 0], ["O", "6i", 0.1738, 0.8262, 0.6739]], "relaxed_in": "r²SCAN+U (U = 1 eV on uranium)", "starting_structure": "a calculated one from the Alexandria database"}, "ground_state": {"method": "r²SCAN+U", "program": "dft", "energy_above_hull_meV_per_atom": 0, "band_gap_eV": 2.65, "band_gap_with_spin_orbit_eV": 2.31, "magnetic_order": "antiferromagnetic"}, "notes_on_the_results": {"notes": ["The valence bands are as high at K, to within 0.01 eV.", "HSE06 with spin–orbit coupling isn't set up here for magnets. The change that the coupling makes in r²SCAN+U would leave a gap of 3.49 eV, but what it does to this partly filled shell there needn't hold in HSE06."]}, "run_times": {"this_property": ["HSE06 single point with band energies, 2 runs (15 atoms, 36 k-points, bands at 3 k-points, spin-polarised): 88 s to 2.6 min each on 16 vCPUs (AMD EPYC).", "PBEsol+U single point, 2 runs (15 atoms, 18 k-points, spin-polarised): 20 to 25 s each on 4 vCPUs (Intel Xeon).", "PBEsol+U search for the lowest filling of the orbitals (15 atoms, 18 k-points, spin-polarised, light settings): 20 s on 4 vCPUs (Intel Xeon).", "Together these used 69 vCPU-minutes."]}}